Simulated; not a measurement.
{"material": "amorphous B₆₆Al₂₄Ba₁₀ oxide", "nominal_atomic_percent": {"Al": 9.8, "B": 26.94, "Ba": 4.08, "O": 59.18}, "how_its_cells_were_made": "The learned potential PET-MAD-S 1.6 cooled 6 melts of about 100 atoms (starting temperature 2900 to 4000 K) at 80 to 110 K/ps, with its pressure corrected to DFT's, to 45% of their starting temperature, and then to 300 K in a few ps. VASP, in r²SCAN+rVV10 without spin, then relaxed each glass's atoms and volume at 0 K. Springs kept the hot anions from pairing. So fast a quench leaves more disorder than a real glass has, and the composition may really crystallise or unmix.", "cell": "Number 1 of 6. One cell's values scatter about the glass's.", "atoms_in_the_cell": {"Al": 10, "B": 28, "Ba": 4, "O": 61}, "structure": {"method": "A learned potential's quench, last relaxed in r²SCAN+rVV10 by our DFT code.", "cubic_cell_side_angstrom": 10.643, "positions_angstrom": {"Al": [[10.55, 5.99, 7.47], [9.17, 5.15, 9.62], [6.57, 5.44, 2.77], [5.86, 8.58, 8.22], [8.3, 9.18, 3.11], [6.02, 0.62, 6.9], [8.79, 3.75, 1.45], [2.03, 6.5, 5.96], [10.49, 8.79, 7.95], [2.48, 7.99, 8.4]], "B": [[8.62, 7.02, 5.98], [4.56, 3.96, 2.96], [6.09, 3.19, 1.12], [3.15, 8.53, 4.51], [8.37, 7.94, 9.53], [0.75, 0.88, 0.14], [8.22, 4.78, 5.04], [4.66, 6.31, 7.17], [5.76, 3.36, 8.08], [2.5, 5.12, 3.47], [8.85, 6.63, 1.81], [7.98, 4.21, 7.38], [9.41, 0.83, 1.8], [8.98, 0.29, 6.37], [0.56, 5.43, 1.89], [1.36, 1.55, 4.2], [1.27, 6.11, 10.18], [6.94, 8.87, 5.46], [4.84, 7.39, 3.49], [4.24, 0.03, 4.71], [4.36, 3.17, 10.05], [2.52, 2.4, 0.83], [1.78, 0.05, 9.32], [10.32, 10.41, 4.31], [4.54, 5.53, 5.0], [3.96, 1.52, 2.79], [4.15, 10.31, 8.72], [0.35, 2.79, 2.24]], "Ba": [[2.48, 2.99, 7.25], [8.37, 0.55, 9.47], [1.36, 8.55, 1.91], [7.19, 1.86, 4.14]], "O": [[4.87, 6.93, 4.81], [9.59, 8.61, 9.47], [3.04, 3.09, 10.4], [1.05, 5.14, 6.49], [0.8, 0.3, 3.75], [4.73, 2.55, 3.26], [9.02, 5.85, 5.36], [1.02, 7.51, 7.36], [9.13, 4.79, 7.85], [5.57, 2.31, 7.3], [2.08, 1.62, 5.29], [7.25, 8.72, 9.29], [4.66, 3.79, 8.87], [0.24, 5.71, 9.29], [9.52, 0.59, 5.12], [1.12, 2.63, 3.38], [3.13, 0.54, 8.85], [1.11, 2.26, 0.94], [9.32, 7.36, 7.09], [3.25, 4.36, 2.63], [1.33, 5.69, 3.11], [4.8, 5.18, 6.37], [0.71, 1.11, 9.36], [8.29, 6.62, 9.82], [6.32, 9.33, 6.6], [4.04, 8.92, 8.71], [1.43, 9.52, 8.57], [7.58, 7.65, 5.43], [3.26, 1.66, 1.65], [7.76, 4.52, 3.81], [9.65, 2.11, 2.26], [10.21, 6.52, 1.76], [1.8, 10.55, 0.17], [7.28, 2.76, 1.54], [2.03, 7.89, 4.86], [9.65, 10.15, 7.23], [2.12, 7.11, 9.88], [7.85, 3.89, 6.04], [3.77, 8.25, 3.25], [1.4, 5.49, 0.73], [5.22, 4.72, 4.0], [3.02, 5.4, 4.75], [3.66, 9.56, 5.26], [3.34, 6.82, 7.23], [7.04, 9.59, 4.31], [5.52, 4.29, 1.77], [5.48, 10.63, 8.51], [8.28, 7.82, 2.09], [9.03, 3.65, 10.39], [9.89, 9.2, 3.9], [7.8, 0.9, 6.73], [10.19, 0.36, 0.78], [5.12, 0.77, 5.41], [6.98, 3.99, 8.27], [8.36, 0.11, 2.25], [5.66, 6.89, 7.82], [3.95, 0.31, 3.39], [5.4, 2.59, 0.11], [10.49, 4.14, 2.03], [8.06, 5.48, 1.64], [5.73, 6.97, 2.59]]}}, "density": {"method": "The volume that VASP's r²SCAN+rVV10 gave after the learned potential's quench.", "known_error": "It was 4% from the measured density (root mean square) in 45 oxide glasses and dense films.", "g_per_cm3": 2.89}, "thermal_conductivity": {"method": "Calculated by the harmonic theory of Allen and Feldman, in r²SCAN+rVV10 without spin, by our plane-wave PAW DFT code. That relaxed the cell's atoms again at its volume, to 0.003 eV/Å, and found its force constants by perturbation theory, at 500 eV and Γ. They were interpolated to 4×4×4 wavevectors, with the long-ranged forces of the Born charges. A mode's diffusivity sums its couplings to the others by the heat flux, and we gave that sum's delta function a Gaussian's standard deviation of 1.8 meV, which is four spacings of the lower half of the modes. The modes have Bose–Einstein statistics, and the structure is frozen at every temperature. Anharmonicity, the long free paths of sound waves, any electrons' heat and a film's interfaces are left out.", "known_error": "It usually reads low, and it failed its check on films. For about 55 bulk oxide glasses at room temperature, it gave a median 0.8 of the measured value, and 0.65 to 1.1 for eight in ten. About a quarter of those were measured as diffusivities, which we multiplied by our own heat capacities. For 19 oxide and nitride films the median was 0.8 too, but that range was 0.5 to 1.6, and it predicted the changes between one laboratory's films no better than assuming none. In–Zn and In–Ga–Zn oxides read 0.45 to 0.75, and no oxide of Hf or Zr could be checked. Other temperatures are nearly unchecked, and the cold values can be much lower still, as Si₃N₄'s was at 100 K.", "at_300_k_w_per_m_k": 0.654, "along_x_y_and_z_at_300_k_w_per_m_k": [0.735, 0.619, 0.608], "by_temperature_w_per_m_k": {"100 K": 0.303, "150 K": 0.424, "200 K": 0.519, "250 K": 0.594, "300 K": 0.654, "400 K": 0.742, "500 K": 0.803, "600 K": 0.845}}, "dielectric_response": {"method": "Perturbation theory in r²SCAN+rVV10 by our DFT code, on a shifted 2×2×2 mesh, with the ions' part from the harmonic modes at Γ. One soft mode can dominate that part in a cell.", "known_error": "These weren't themselves checked against measurements. In 356 oxide cells both constants were a median 2% above those of a method in VASP, whose static constant erred by about 25% against measured oxides. That one was 1.6 to 1.8 times too high for five of nine films with much La or Zr, and only 0.4 to 0.6 of the four highest measured constants, those of Nb₂O₅, SrTa₂O₆, LaLuO₃ and a bismuth borate.", "electronic_dielectric_constant": 2.52, "static_dielectric_constant": 7.39, "mean_born_charges_e": {"Al": 2.8, "B": 2.23, "Ba": 2.65, "O": -1.66}}, "run_times": ["r²SCAN+rVV10 relaxation, perturbation theory with a field and Allen–Feldman sums in our DFT code (103 atoms): 366 s on 16 vCPUs (AMD EPYC)."]}